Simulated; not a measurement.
{"property": "capture of carriers at a defect's level", "host": "wurtzite AlN", "formula": "AlN", "space_group": "P6_3mc", "defect": "Mo on a site of Al", "symbol": "Mo_Al", "level": "(+3/+2)", "series": ["Capture at the levels of Mo_Al in wurtzite AlN", "Capture at the (+3/+2) level of Mo_Al in wurtzite AlN, alone and with a neighbouring defect", "Capture at the (+3/+2) level of defects on a site of Al in wurtzite AlN", "Capture at the (+3/+2) level of Mo on a cation's site, in several hosts"], "method": "Every value is calculated by DFT, and not measured, in our plane-wave PAW DFT code. Each is under its method's name: the screened hybrid HSE06; DD-r²SCAN, which is r²SCAN with a share of 1/ε∞ = 0.236 of unscreened exact exchange; the middle-range hybrid HISS; or plain r²SCAN, whose gap is too narrow. The cell has 160 sites, on r²SCAN's lattice, with one mean-value k-point and smooth cutoffs centred on 480 eV (HSE06 and HISS) and 510 eV (DD-r²SCAN and r²SCAN). Each charge's start came from a search of many sites, shapes and spins in r²SCAN and HSE06. HSE06 relaxed those starts. To find two states that a downhill path joins, one charge's structure is then given the other charge and relaxed. Each method relaxed both states at those spins, and followed each along the line through the minima, with closed shells kept unpolarised. Lower electronic states were searched for at both minima's structures, and not at the other points. The points take a looser SCF tolerance than the default, which moved a test's energy by under 0.2 meV. Where the carrier leaves its orbital on the defect, the difference of the two curves is extended as a straight line. Levels have Kumagai and Oba's correction (Phys. Rev. B 89, 195205), and count from that method's own band edges. The ions beyond the cell are added, as a second vibration that a point charge displaces, to the relaxation energies, Huang–Rhys factors, light, barriers and cross-sections. Cross-sections follow Alkauskas, Yan and Van de Walle (Phys. Rev. B 90, 075202), on each method's anharmonic curves. All take HSE06's electron–phonon coupling with the bands within 26 meV of the edge, uncorrected for the cell's charge, and a point charge's Sommerfeld factor at HSE06's harmonic mean mass. That analysis is by our own code. There is no spin–orbit coupling, dispersion term, vibrational entropy or narrowing of the gap by vibrations.", "lab_check": {"result": "This kind missed most of the marks that were set before it was compared with measurements. Only its levels passed. The figures are HSE06's, mostly for Si, Ge and GaN, and no gate oxide or silicon nitride was checked.", "levels": "Passed in HSE06 and DD-r²SCAN, and missed in the other two. 55 of 57 were found, and missed by 0.13 eV on average (10% of the gap), and by up to 0.67. DD-r²SCAN's missed by 0.13, HISS's by 0.18 and r²SCAN's by 0.28. Differences within a host missed by 0.14 eV, which is 90% of their mean size, though those over 0.2 eV had the right sign in 93% of pairs. The only three in oxides (Ga₂O₃ and ZnO) were all about 0.4 eV too shallow (34 to 71% of their depth). HSE06's gaps of GaN and AlN are 8% too narrow, and the other hybrids' 5 to 16% too wide. Oxides' gaps may be further off.", "relaxation_energies": "Missed. 20 were too large by 0.17 eV on average (53% of the measured mean), as an offset and not a factor, and the other hybrids' were larger still. In GaN about 0.07 eV of that comes from how the measured ones are defined. Changes within a host were good to 28%, and those over 0.1 eV had the right sign in 96% of pairs. Ten phonon energies were 37% too low, largely as they leave out the ions beyond the cell.", "light": "Missed. All 16 energies were too low, by 0.45 eV on average (17%; DD-r²SCAN's missed by 12% and HISS's by 11%) and by up to 1.3 in ZnO, though changes over 0.2 eV within a host all had the right sign. Ten widths in GaN were within 11% on average, but their order was unreliable.", "cross_sections": "Missed badly. 30 of 44 got a value. The 16 that release under three times their relaxation energy were off by a median factor of 10, and by up to 10⁵. The other 14 were off by a median factor of about 6,000, and by up to 10¹⁰ or more, nearly all too low, as were all 7 at attractive centres.", "barriers": "Missed. The cross-sections' own had a value for only 11, which missed by 0.02 eV on average, or as much as their size. Of the 16 classical barriers on the curves, 8 were under 0.1 eV, and the rest were 0.12 to 2.3 eV. So a high barrier or a small cross-section here doesn't show that the real capture is slow."}, "known_error": "A random sample, of 69 levels of 25 defects, was repeated in HSE06 in a cell about twice as large, at one k-point. In gaps over 2 eV the levels moved by 0.3% of the gap on average, the relaxation energies by 1.5% of their mean and the barriers by 5% of theirs. In narrower gaps those were 1.3%, 7% and 27%, the last mostly in a few cases. Cross-sections typically moved under twofold, but at worst by over 10⁵ (in Ge). By the later, fuller set of those repeats, about one in nine distances between the minima, and one in seven Huang–Rhys factors, moved by 10% or more. Searching 26 crossings in all coordinates changed their barriers by about 20% of their mean, and lowered 5 by over 0.1 eV. In a small cell, VASP's HSE06 repeated 172 sums of the two relaxation energies to 0.3% of their mean in the wider gaps, and to 0.5% in the narrower. In one more it ended in another electronic state, and was 55% higher. A barrier that rests on an extended curve is rough. Searching 47 defects again, with three times the random moves, found a state that was over 0.1 eV lower at 5 of their 154 stable charges (3%), all in oxides.", "definitions": "Q is the mass-weighted distance along the straight line from the higher charge's minimum (x = 0) to the lower's (x = 1). A charge's relaxation energy is its energy at the other's structure above its own minimum. Its phonon energy is from the cell's curvature along Q about that minimum, and its Huang–Rhys factor counts the phonons in its relaxation. A barrier on the curves is the least classical energy at which the two states meet, with the carrier at its band's edge. Tunnelling or a crossing off the line can make a real activation energy far lower, and a repulsive centre's field adds to it. Marcus's is (released − λ)²/4λ, for the mean relaxation energy λ, where the two are within twofold. A capture is inverted if it releases more than the final charge's relaxation energy. Light's energies are vertical ones, between the level and that band's edge. They're given where they lie in the gap and both charges keep the carrier on the defect, and don't show that it glows. A width is at half height, for a Gaussian. It takes one vibration along the line for all those in the cell, and so is narrower than they would give wherever soft and stiff ones both take part. A cross-section is for direct capture by many phonons alone, into one final structure, and is the coefficient over √(3kT/m), with the density-of-states mass. It leaves out capture through excited or hydrogen-like states, other vibrations, Auger capture and light, so a real one can be far larger. The carrier is taken to be in its band, though many oxides trap holes by themselves. A host's atom between the sites, with an empty site beside it, has sometimes just swung aside by about 1 Å, with its bonds whole. A small v is a vacancy.", "band_gap_eV": {"HSE06": 5.59, "DD-r²SCAN": 6.65, "HISS": 6.62, "r²SCAN": 4.91}, "level_above_valence_band_eV": {"HSE06": 1.0, "DD-r²SCAN": 1.35, "HISS": 1.2, "r²SCAN": 0.59}, "distance_between_the_minima_u½Å": {"HSE06": 1.14, "DD-r²SCAN": 1.15, "HISS": 1.17, "r²SCAN": 1.05}, "longest_move_of_an_atom_Å": {"HSE06": 0.08, "DD-r²SCAN": 0.08, "HISS": 0.08, "r²SCAN": 0.08}, "part_of_each_relaxation_energy_from_ions_beyond_the_cell_eV": 0.2, "states": [{"charge": 3, "net_spin_μB": 0, "structure_in_HSE06": "One Mo lies on a 4-fold site of Al, with 4 N at 1.85 Å.", "relaxation_energy_eV": {"HSE06": 0.78, "DD-r²SCAN": 0.82, "HISS": 0.87, "r²SCAN": 0.69}, "phonon_energy_meV": {"HSE06": 62, "DD-r²SCAN": 64, "HISS": 65, "r²SCAN": 63}, "Huang_Rhys_factor": {"HSE06": 11.0, "DD-r²SCAN": 11.0, "HISS": 12.0, "r²SCAN": 9.6}}, {"charge": 2, "net_spin_μB": 1, "structure_in_HSE06": "One Mo lies on a 4-fold site of Al, with 4 N at 1.89 to 1.95 Å.", "relaxation_energy_eV": {"HSE06": 0.78, "DD-r²SCAN": 0.82, "HISS": 0.87, "r²SCAN": 0.72}, "phonon_energy_meV": {"HSE06": 61, "DD-r²SCAN": 62, "HISS": 63, "r²SCAN": 62}, "Huang_Rhys_factor": {"HSE06": 11.0, "DD-r²SCAN": 12.0, "HISS": 12.0, "r²SCAN": 10.0}}], "electron_capture": {"reaction": "Mo_Al(+3) + e⁻ → Mo_Al(+2)", "centre": "attractive", "energy_released_eV": {"HSE06": 4.59, "DD-r²SCAN": 5.3, "HISS": 5.42, "r²SCAN": 4.32}, "barrier_rests_on_an_extended_curve_in": "HSE06, DD-r²SCAN, HISS and r²SCAN", "barrier_on_the_curves_eV": {"HSE06": "over 2.5", "DD-r²SCAN": "over 2.5", "HISS": "over 2.5", "r²SCAN": "over 2.5"}, "Marcus's_barrier_eV": {"HSE06": "over 2.5", "DD-r²SCAN": "over 2.5", "HISS": "over 2.5", "r²SCAN": "over 2.5"}, "emitted_light_eV": {"HSE06": 3.81, "DD-r²SCAN": 4.48, "HISS": 4.55, "r²SCAN": 3.6}, "its_width_at_0_K_eV": {"HSE06": 0.56, "DD-r²SCAN": 0.58, "HISS": 0.59, "r²SCAN": 0.56}, "absorbed_light_that_frees_the_carrier_eV": {"HSE06": 5.37, "DD-r²SCAN": 6.11, "HISS": 6.28}, "doubts_on_the_cross_section": "In HSE06 the capture releases over three times its relaxation energy, where one vibration gives far too little, and other routes usually take over. An attractive centre often captures much faster through its hydrogen-like states.", "direct_multiphonon_cross_section_at_300_K_cm²": {"HSE06": "under 1e-24", "DD-r²SCAN": "under 1e-24", "HISS": "under 1e-24", "r²SCAN": "under 1e-24"}, "in_HSE06": {"coupling_eV_per_u½Å": 0.035, "coupling_taken_at": "Mo_Al(+2)", "Sommerfeld_factor_at_300_K": 33.0}}, "hole_capture": {"reaction": "Mo_Al(+2) + h⁺ → Mo_Al(+3)", "centre": "repulsive", "energy_released_eV": {"HSE06": 1.0, "DD-r²SCAN": 1.35, "HISS": 1.2, "r²SCAN": 0.59}, "barrier_on_the_curves_eV": {"HSE06": 0.02, "DD-r²SCAN": 0.09, "HISS": 0.03, "r²SCAN": 0.0}, "Marcus's_barrier_eV": {"HSE06": 0.02, "DD-r²SCAN": 0.09, "HISS": 0.03, "r²SCAN": 0.0}, "emitted_light_eV": {"HSE06": 0.23, "DD-r²SCAN": 0.53, "HISS": 0.33}, "absorbed_light_that_frees_the_carrier_eV": {"HSE06": 1.78, "DD-r²SCAN": 2.17, "HISS": 2.07, "r²SCAN": 1.31}, "doubts_on_the_cross_section": "The coupling along the line is very weak, as it is where symmetry forbids it, so other vibrations, or a band just past the edge, may carry the capture. A point charge overstates the repulsion of so heavy or weakly screened a carrier.", "direct_multiphonon_cross_section_at_300_K_cm²": {"HSE06": 9.2e-24, "DD-r²SCAN": 2.5e-24, "HISS": 6.9e-24, "r²SCAN": 9e-24}, "its_range_among_the_hybrids_in_decades": 0.6, "in_HSE06": {"coupling_eV_per_u½Å": 0.0009, "coupling_taken_at": "Mo_Al(+3)", "Sommerfeld_factor_at_300_K": 4.3e-06, "coefficient_at_300_K_cm³_per_s": 8.6e-17, "cross_section_cm²": {"150 K": "under 1e-24", "450 K": 5.3e-23}, "its_activation_energy_near_300_K_eV": 0.12}}, "agreement_between_methods": {"the_level_lies": {"in the gap's lower half": "HSE06, DD-r²SCAN, HISS and r²SCAN"}, "the_lower_barrier_on_the_curves_is": {"the hole's": "HSE06, DD-r²SCAN, HISS and r²SCAN"}, "the_electron's_capture_is": {"inverted": "HSE06, DD-r²SCAN, HISS and r²SCAN"}, "the_hole's_capture_is": {"inverted": "HSE06, DD-r²SCAN and HISS", "not inverted": "r²SCAN"}, "range_of_λ_among_the_hybrids_as_percent_of_its_mean": 11}, "atoms_in_HSE06": {"orbital_that_takes_the_carrier": "By Löwdin's projections at x = 0.5 and one k-point, which can make like atoms differ, it has 63% on Mo1 (mostly d), 7% on N3 (mostly p) and 7% on N4 (mostly p), and 1% on the half of the atoms that is furthest from the defect.", "bonds_and_near_distances_that_change_most_Å_from_+3_to_+2": ["N4–Mo1 1.854 → 1.950", "Al1–N3 2.031 → 1.946", "N3–Mo1 1.852 → 1.931", "N4–Al4 2.025 → 1.960", "N4–Al3 2.022 → 1.959", "Al2–N4 2.021 → 1.959"], "columns": "atom | place at x = 0, in Å from the defect's middle | move to x = 1, in Å | moments at x = 0 and 1, in μB | Bader charges likewise", "nearest_atoms": ["Mo1 | 0.00 0.00 0.00 | 0.00 -0.04 -0.06 | 0.00 0.74 | 2.37 2.15", "N1 | -1.54 -0.89 -0.53 | -0.08 -0.01 0.00 | 0.00 0.02 | -1.91 -2.02", "N2 | 1.54 -0.89 -0.53 | 0.08 -0.01 0.00 | 0.00 0.02 | -1.91 -2.02", "N3 | 0.00 1.77 -0.53 | 0.00 0.05 -0.03 | 0.00 0.05 | -1.91 -2.06", "N4 | 0.00 0.00 1.85 | 0.00 -0.01 0.04 | 0.00 0.05 | -1.90 -2.06", "Al1 | 0.00 1.82 -2.56 | 0.00 0.01 0.05 | 0.00 0.01 | 2.48 2.48", "Al2 | 1.64 -0.94 2.58 | -0.04 0.02 -0.01 | 0.00 0.01 | 2.48 2.48", "Al3 | -1.63 -0.94 2.58 | 0.04 0.02 -0.01 | 0.00 0.01 | 2.48 2.48", "Al4 | 0.00 1.89 2.58 | 0.00 -0.05 -0.02 | 0.00 0.01 | 2.48 2.48"]}, "curves_in_HSE06": {"columns": "x | Q in u½Å | the cell's energy in eV above its own minimum, of Mo_Al(+3) | of Mo_Al(+2). Brackets mark a point that the curve leaves out, as one charge's electrons are changing their state there or before it, and a dash one that wasn't obtained.", "points": ["-1.97 | -2.24 | 2.613 | –", "-1.47 | -1.67 | 1.411 | –", "-0.98 | -1.11 | 0.610 | –", "-0.48 | -0.55 | 0.146 | (1.243)", "0.00 | 0.00 | 0.000 | 0.578", "0.25 | 0.28 | 0.037 | 0.326", "0.50 | 0.57 | 0.148 | 0.145", "0.75 | 0.85 | 0.328 | 0.036", "1.00 | 1.14 | 0.576 | 0.000", "1.49 | 1.70 | 1.253 | 0.138", "2.03 | 2.31 | 2.249 | 0.597", "2.57 | 2.93 | 3.532 | 1.398", "3.15 | 3.59 | (5.111) | 2.598"]}, "host_crystal": {"primitive_cell_Å": ["3.1071 0.0000 0.0000", "-1.5536 2.6908 0.0000", "0.0000 0.0000 4.9789"], "supercell_matrix": [[-4, 0, 0], [1, -2, 2], [2, 5, 0]], "nearest_image_Å": 12.4, "means_over_directions_in_r²SCAN": {"optical_permittivity": 4.24, "static_permittivity": 8.23, "mean_longitudinal_optical_phonon_meV": 113}, "masses_of_one_band_and_valley_in_HSE06": {"electron": {"density_of_states": 0.3, "harmonic_mean": 0.3}, "hole": {"density_of_states": 1.6, "harmonic_mean": 0.64}}}, "run_times": ["HSE06 relaxation and search for lower electronic states in our DFT code, 3 runs (160 atoms): 15 to 61 s each on one H100.", "HSE06 in our DFT code: both charges' relaxations, the points of both curves, and the searches for lower electronic states (160 atoms): 142 s on one H100.", "HSE06 relaxation of the perfect supercell, and band edges in the primitive cell, in our DFT code (160 atoms): 16 s on one H200.", "HSE06 electron–phonon couplings with the band edges in our DFT code (160 atoms): 94 s on one H100.", "DD-r²SCAN in our DFT code: both charges' relaxations, the points of both curves, and the searches for lower electronic states (160 atoms): 168 s on one H100.", "DD-r²SCAN relaxation of the perfect supercell, and band edges in the primitive cell, in our DFT code (160 atoms): 17 s on one H200.", "HISS in our DFT code: both charges' relaxations, the points of both curves, and the searches for lower electronic states (160 atoms): 178 s on one H100.", "HISS relaxation of the perfect supercell, and band edges in the primitive cell, in our DFT code (160 atoms): 34 s on one H200.", "r²SCAN in our DFT code: both charges' relaxations, the points of both curves, and the searches for lower electronic states (160 atoms): 538 s on 32 vCPUs (AMD EPYC 9755).", "r²SCAN relaxation of the perfect supercell, and band edges in the primitive cell, in our DFT code (160 atoms): 12 s on one H200."]}